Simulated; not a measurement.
{"formula": "CsTlIn2Br8", "space_group": "I-4", "property": "band gap", "method": {"name": "HSE06, without phonons or spin–orbit coupling, but for the values that name the coupling", "program": "dft", "known_error": "In our tests on ten halides of Tl or Pb, HSE06 without spin–orbit coupling missed the measured gap by 0.3 eV on average, either way."}, "notes": ["HSE06's band edges were sought on its k-mesh, at points where the ground state's bands lie at or near their edges, and where its own levels pointed to a narrower gap. So a place that symmetry doesn't fix is usually taken from those bands, and is only rough.", "The change that spin–orbit coupling makes to the gap is from HSE06 made self-consistent with it.", "In our tests on five halides of Tl or Pb, HSE06's gap with the coupling was 0.4 to 1.0 eV narrower than the measured one.", "Coordinates of k are in the reciprocal axes of the conventional cell."], "values": {"band_gap_eV": 4.08, "gap_type": "indirect", "valence_top_at": "near k = (0.13, 0.48, 0.08)", "conduction_bottom_at": "zone-boundary point k = (0, 0, 1)", "least_direct_gap_eV": 4.17, "least_direct_gap_at": "near k = (0.25, 0.36, 1)", "band_gap_with_spin_orbit_eV": 3.9, "least_direct_gap_with_spin_orbit_eV": 3.98}, "structure": {"cell": {"a": 7.359, "c": 16.491}, "sites": [["Cs", "2a", 0, 0, 0], ["Tl", "2c", 0, 0.5, 0.25], ["In", "2b", 0, 0, 0.5], ["In", "2d", 0, 0.5, 0.75], ["Br", "8g", 0.1455, 0.2408, 0.4118], ["Br", "8g", 0.1637, 0.7403, 0.8315]], "relaxed_in": "r²SCAN+rVV10", "starting_structure": "a calculated one from the Alexandria database"}, "ground_state": {"method": "r²SCAN+rVV10", "program": "dft", "energy_above_hull_meV_per_atom": 43, "band_gap_eV": 3.46, "band_gap_with_spin_orbit_eV": 3.28, "magnetic_order": "none"}, "run_times": {"this_property": ["HSE06 single point with band energies, 2 runs (12 atoms, bands at 4 k-points): 16 s (9 k-points) and 33 s (16 k-points) on 16 vCPUs (Intel Xeon).", "HSE06+SOC single point with band energies (12 atoms, 9 k-points, bands at 4 k-points): 2.6 min on 16 vCPUs (Intel Xeon).", "Together these used 55 vCPU-minutes."]}}